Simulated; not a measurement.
{"step": "AlCl* → Al* + Cl*", "face": "Al₃Ti(110)", "about": "Part of a network of reactions for the thermal atomic layer deposition of Al3Ti on itself. The slab was cut from the crystal at rev-vdW-DF2's lattice (a = 3.833, c = 8.610 Å), and is 8.1 Å thick, with its lowest 57% of atoms held and Al outermost. In rev-vdW-DF2 it had the lowest surface energy of 23 endings of 9 low-index faces that aren't polar, each in its smallest cell, at chemical potentials midway between those of the film's equilibria with its two neighbouring solids. In rev-vdW-DF2's tests of this slab with Cl, CO and an adatom, a finer k-mesh than the energies' moved an energy of adsorption by up to 0.03 eV (1.9%), a wider cell (where the site was the same) by 0.007 eV (0.5%), and more held layers by 0.07 eV (4.5%), where the percentages are of those energies' mean size.", "method": "Plane-wave PAW DFT in our DFT code. rev-vdW-DF2 made the structures and vibrations, from starts that learned potentials proposed, and r²SCAN+rVV10, optB88-vdW and RPBE are single points on those structures. optB88-vdW is close kin to rev-vdW-DF2, so their agreement shows little, and RPBE has no dispersion, so it binds large fragments too weakly. A star marks what is adsorbed. Each fragment is alone in its cell on a clean face, where a film that grows is crowded and rough. Energies are electronic, with no zero-point energy unless they say so. The slab is Al66Ti18, with its lowest 48 atoms held, in a cell of 1.40 nm² by 25 Å, with a dipole correction. Its k-mesh is 2×2 shifted for structures and 3×3 shifted for energies, which are extrapolated from a Gaussian smearing of 0.2 eV. Each energy had a search for lower electronic states. rev-vdW-DF2's also tested for a magnet, and the other methods have spin only where it found one. Wavenumbers are with the slab held still, so by the reduced mass the stretch of a bond to one of its atoms is too low, by up to about half where that atom is much the lighter. Reactants and products are each at their lowest found, and apart, from runs that aren't among those timed here. Free molecules and solids were relaxed in rev-vdW-DF2 too, in cells and meshes of their own, and each method has one cutoff for them and the slab. Atoms count as bonded within 1.22 times the sum of their covalent radii plus 0.1 Å, and hollows of different stacking aren't told apart.", "search": "The learned potential PET-MAD began 18 scans and 40 guesses with the bonds half made, and refined the lowest, which it also tried at 24 other places. Another learned potential climbed from 32 copies of the lowest tops. DFT tried 3 of the lowest paths, and a lower one may exist. Moves between sites and conformers are taken to be faster than the step. One calculator jumped between all these structures, which is the likely cause of any warning on its trajectory's energy.", "known_errors": ["Against 15 barriers of small molecules on Ru, Rh, Ir and NiAl, derived from measurements (three are those of functionals that match molecular beams, one of them RPBE), the mean absolute error was 0.41 eV (46% of the mean size) in rev-vdW-DF2, 0.50 (55%) in r²SCAN+rVV10, 0.35 (39%) in optB88-vdW and 0.16 (18%) in RPBE. On average rev-vdW-DF2 put the 7 from the gas 0.56 eV (77%) too low, the 5 splittings on the surface 0.29 eV (31%) too low and the 3 recombinations 0.28 eV (22%) too high. In rev-vdW-DF2, 29 differences between them of over 0.2 eV (0.87 on average) were 58% off, and 86% had the right sign. So rev-vdW-DF2 missed our pass mark (0.2 eV and 25%, with differences under 50% off and 85% right in sign). RPBE met it. Trends between faces are barely tested. No measured case had a halogen, a precursor or a large ligand, or was on Mo or a silicide.", "In all 26 whole reactions that were checked against tabulated enthalpies (of metal halides, carbonyls and RuO₄), all four methods put the way from the gaseous precursor to the film too far uphill, by a mean 1.6 to 1.9 eV a molecule (47% to 57% of the mean size). Their spread doesn't show this error, and how it's shared among the steps is unknown.", "A random 162 steps were searched again on PET-MAD alone, about three times as hard and from another seed. In rev-vdW-DF2 its top was over 0.1 eV lower (about 14% of a typical barrier) in 24, and that much higher in 11. Only 10 of the lower ones were converged saddles that lead to the products, and those were at most 0.5 eV lower.", "As a test of the program alone, VASP made r²SCAN+rVV10 single points on the same structures for 1099 steps of smaller fragments without spin. Its barriers differed from our DFT code's by a mean 0.004 eV (0.6% of their mean size), and by at most 0.03."], "outcome": "The top is a saddle that was converged on DFT's forces, with a negative curvature along its mode. DFT relaxations from its two sides gave the structures before and after it. Those could stop at 0.05 eV/Å, so either may be a shelf and no true minimum.", "top_above_the_reactants_eV": {"rev-vdW-DF2": 0.68, "r²SCAN+rVV10": 0.83, "optB88-vdW": 0.67, "RPBE": 0.73, "range": "0.16 eV, 22% of their mean size (0.16 eV without RPBE)"}, "top_above_the_free_molecule_eV": {"rev-vdW-DF2": -1.39, "r²SCAN+rVV10": -1.68, "optB88-vdW": -1.3, "RPBE": -1.05, "range": "0.63 eV, 46% of their mean size (0.38 eV without RPBE)", "signs": "agree"}, "reaction_energy_eV": {"rev-vdW-DF2": 0.28, "r²SCAN+rVV10": 0.35, "optB88-vdW": 0.28, "RPBE": 0.33, "range": "0.07 eV, 23% of their mean size (0.07 eV without RPBE)", "signs": "agree"}, "rates": {"about": "By transition-state theory, at kT/h over the highest in free energy of the top and the two sides, with no tunnelling, diffusion or count of equivalent paths. Where two fragments meet, a constant is per site, and is to be multiplied by both coverages. The adsorbate's atoms vibrate harmonically on a rigid slab, with imaginary modes and those under 50 cm⁻¹ raised to that, which understates the entropy of what is loosely bound.", "°C": [200, 300, 400], "forward": {"rev-vdW-DF2_zero_point_change_to_the_top_eV": -0.02, "rev-vdW-DF2_prefactor_over_the_top_at_300_°C_per_s": "2.2e+12", "log10_rate_constant_per_s": {"rev-vdW-DF2": [5.3, 6.5, 7.4], "r²SCAN+rVV10": [3.6, 5.2, 6.3], "optB88-vdW": [5.3, 6.6, 7.5], "RPBE": [4.8, 6.1, 7.1], "range": [1.7, 1.4, 1.2], "range_without_RPBE": [1.7, 1.4, 1.2]}}, "backward": {"rev-vdW-DF2_zero_point_change_to_the_top_eV": -0.01, "rev-vdW-DF2_prefactor_over_the_top_at_300_°C_per_s": "3.8e+12", "log10_rate_constant_per_s": {"rev-vdW-DF2": [8.4, 9.2, 9.7], "r²SCAN+rVV10": [7.5, 8.4, 9.0], "optB88-vdW": [8.5, 9.2, 9.7], "RPBE": [8.5, 9.2, 9.7], "range": [1.0, 0.8, 0.7], "range_without_RPBE": [1.0, 0.8, 0.7]}}, "from_the_gas": {"about": "Of an ideal gas that is trapped at every collision, and then either leaves or takes this step, on 15 sites a nm².", "collisions_per_site_and_s_at_10_Pa": [10000.0, 9300.0, 8600.0], "log10_chance_per_collision": {"rev-vdW-DF2": [0.0, 0.0, 0.0], "r²SCAN+rVV10": [0.0, 0.0, 0.0], "optB88-vdW": [0.0, 0.0, 0.0], "RPBE": [0.0, 0.0, 0.0], "range": [0.0, 0.0, 0.0], "range_without_RPBE": [0.0, 0.0, 0.0]}}}, "in_rev-vdW-DF2": {"apart": {"AlCl*": "Al to 4 Al and 1 Ti", "Al*": "Al to 5 Al", "Cl*": "Cl to 2 Al"}, "along_the_path": {"before": {"eV_against_the_top_on_the_structures_mesh": -0.45, "parting_Al1–Cl2_Å": 2.14, "bonded": "Al to 5 Al and 1 Ti"}, "top": {"eV_against_the_top_on_the_structures_mesh": 0.0, "parting_Al1–Cl2_Å": 2.77, "bonded": "Al to 5 Al; Cl to 1 Al"}, "after": {"eV_against_the_top_on_the_structures_mesh": -0.34, "parting_Al1–Cl2_Å": 3.92, "bonded": "Al to 5 Al; Cl to 2 Al"}}, "at_the_top": {"bonds_to_the_slab_Å": {"Al1–Al(s)": [2.65, 2.79, 2.79, 2.85, 2.91], "Cl2–Al(s)": [2.3]}, "own_bonds_Å": {"Al1–Cl2": 2.77}, "bader_charge_e": -0.61, "bader_charges_e": {"Al1": 0.23, "Cl2": -0.84}, "work_function_eV": {"clean": 4.3, "with_it": 4.6}, "largest_move_of_a_slab_atom_Å": 0.23, "wavenumbers_cm-1": "65i 55 88 175 187 238", "structure_Å": "Al1 0.00 0.00 1.32; Cl2 -1.72 -1.87 2.44; Al(s) -0.13 -0.02 -1.33; Al(s) 1.21 -2.15 0.03; Al(s) -1.46 2.10 0.08; Al(s) -1.48 -2.22 0.18; Al(s) 1.23 2.16 0.03"}}, "notes": ["No barrier was sought between the gas and its adsorbed state."], "run_times": ["a search for a fragment's poses with the learned potential PET-MAD (86 atoms): 197 s on 16 vCPUs (Intel Xeon).", "a search for a step's saddles with the learned potential PET-MAD (86 atoms): 318 s on 16 vCPUs (AMD EPYC).", "rev-vdW-DF2 search for a saddle and its ends in our DFT code, with the learned potential PET-MAD choosing the steps, 2 runs (86 atoms): 345 to 483 s each on 16 vCPUs (AMD EPYC).", "rev-vdW-DF2 relaxation of a slab in our DFT code (84 atoms): 22 s on 16 vCPUs (AMD EPYC).", "rev-vdW-DF2 single point on a slab in our DFT code, with a search for lower electronic states, 3 runs (84 to 86 atoms): 16 to 228 s each on 16 vCPUs (AMD EPYC).", "r²SCAN+rVV10 single point on a slab in our DFT code, with a search for lower electronic states, 2 runs (84 to 86 atoms): 87 to 126 s each on 16 vCPUs (AMD EPYC).", "optB88-vdW single point on a slab in our DFT code, with a search for lower electronic states, 2 runs (84 to 86 atoms): 23 to 33 s each on 16 vCPUs (AMD EPYC).", "RPBE single point on a slab in our DFT code, with a search for lower electronic states, 2 runs (84 to 86 atoms): 21 to 74 s each on 16 vCPUs (AMD EPYC, Intel Xeon).", "searches for saddles and their ends with a learned potential, and not DFT (86 atoms): 29 s on one shared H100.", "rev-vdW-DF2 force constants of an adsorbate by finite differences in our DFT code (86 atoms): 353 s on 16 vCPUs (Intel Xeon)."]}